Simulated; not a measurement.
{"formula": "ZnSnF6", "space_group": "R-3", "property": "Bader charges", "method": {"name": "r²SCAN, with Bader's analysis of the density", "program": "our DFT code", "known_error": "In our tests on over 100 crystals, our DFT code's and VASP's mean charges of an element differed by 0.01 e in the median, and by about 0.3 e at most, in perchlorates, where our DFT code's match a calculation with all the electrons."}, "notes": ["A Bader charge is not an oxidation state: in a salt it's usually smaller, and in an alloy it also counts how the atoms share the space.", "Our own script averages the atoms' charges, and gives any maximum of the density on a bond between two like atoms of a non-metal or metalloid to those atoms.", "The values leave out spin–orbit coupling.", "The remaining notes are on the crystal's structure and ground state.", "The gap of a halide in r²SCAN is typically 25 to 35% too narrow, by our tests."], "values": {"mean_charges_e": {"Zn": 1.57, "Sn": 2.87, "F": -0.74}, "mean_basin_volumes_Å3": {"Zn": 8.4, "Sn": 9.2, "F": 14.8}}, "structure": {"cell": {"a": 5.139, "c": 13.935}, "sites": [["Zn", "3a", 0, 0, 0], ["Sn", "3b", 0, 0, 0.5], ["F", "18f", 0.0038, 0.3733, 0.2488]], "relaxed_in": "r²SCAN", "starting_structure": "a calculated one from the Materials Project"}, "ground_state": {"method": "r²SCAN", "program": "our DFT code", "energy_above_hull_meV_per_atom": 0, "magnetic_order": "none"}, "run_times": {"this_property": ["Our DFT code, r²SCAN single point with Bader charges (8 atoms, 432 k-points): 6 s on 4 vCPUs (AMD EPYC)."]}}